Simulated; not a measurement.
{"material": "ScSi on H-terminated diamond(111)", "family": "contacts to diamond", "design": {"semiconductor": "diamond", "face": "(111)", "contact": "ScSi", "termination": "H"}, "name": "ScSi on H-terminated diamond(111)", "semiconductor": "diamond", "semiconductor_face": "(111)", "contact": "ScSi", "contact_structure": "CrB type", "contact_space_group": "Cmcm", "spin": "none, so any magnetic order is left out", "terminating_element": "H", "segregated_element": null, "method": "Periodic cells of alternating semiconductor and contact, each with two interfaces and its own orientation of the contact, which takes the strain. The learned potential PET-MAD chose each cell's endings and arrangement. Our DFT code then relaxed all but the semiconductor's middle in r²SCAN (PAW, 480 eV). A barrier joins r²SCAN's Fermi level to the bulk's HSE06 band edges through the electrostatic potential in that middle, with spin–orbit coupling in the valence edge. It and the interface energy are means of the cell's two interfaces. The interface energy is against the bulk semiconductor and the strained contact, whose strain energy is the learned potential's, at the chemical potentials given, which are in the middle of any range that is left free, and against the pure element for any added atoms. That with no reservoir has each cell at the potentials that favour it least, of those that the two crystals allow. A relaxation has settled once its forces are under 0.12 eV/Å and the next step promises under 0.03 eV, or once they are under 0.35 eV/Å and two steps have gained under 0.03 eV.", "check_against_measurements": {"summary": "This method failed its comparison with measurements on such contacts. Against published hole barriers of 38 contacts on bare or terminated diamond, it was 0.62 eV off (root mean square), and 0.31 eV too high on average. The difference between two contacts or terminations was 0.66 eV off, which ties with the 0.67 eV of predicting none. Compounds and interface energies are unchecked. That comparison came before terminated faces were made to keep their order, and a rerun of most of those cases was no better. The calculated gap is 5.30 eV, against a measured 5.47 (as quoted by Baumann and Nemanich, Journal of Applied Physics 83, 2072, 1998). So these values are this method's, and aren't known to be a real contact's.", "properties": {}}, "notes": ["with one cell, the barrier is that of the arrangement found, and another search could give a different one", "every interface is clean and at 0 K; the search lets the outer 3 to 4 Å of each crystal mix, which for a reactive metal can take up most or all of the contact, as that may be only 11 Å thick", "the search is short and can miss the lowest arrangement, and the barriers have no image lowering or band bending", "the k-mesh is shifted to leave out the zone's centre, so states at a band's very edge aren't sampled; a negative barrier means that the Fermi level lies in the band, and its size is rough", "VASP supplied the band edges' small steps from the k-mesh to the true extrema, and the spin–orbit shift", "each face has one terminating atom for each of its outer atoms, and the search favoured arrangements that keep that layer on it under the contact"], "electron_barrier_eV": 4.42, "hole_barrier_eV": 0.88, "hse06_band_gap_eV": 5.3, "interface_energy_J_per_m2": 0.36, "interface_energy_with_no_reservoir_J_per_m2": 0.36, "values_are": "means over the cells", "cells_without_a_result": 0, "barrier_standard_error_eV": 0.14, "barrier_standard_error_is": "from the 0.14 eV by which such a contact's cells usually scatter", "chemical_potentials_against_the_elements_eV": {"C": 0.0, "Sc": -0.89, "Si": -0.89}, "cells": [{"contact_face": "(001)", "contact_strains_percent": [-0.9, -6.5], "area_angstrom2": 54.9, "formula": "C200H20Sc24Si24", "electron_barrier_eV": 4.42, "hole_barrier_eV": 0.88, "interface_energy_J_per_m2": 0.36, "k_mesh": [6, 4, 1], "largest_force_eV_per_angstrom": 0.237, "relaxation_settled": true, "thickest_mixed_layer_angstrom": 0.0, "contact_atoms": 48, "contact_atoms_over_3.6_angstrom_from_the_semiconductors": 48, "structure_from_the_learned_potential": {"lattice_angstrom": [[-5.035, 0.0, 0.0], [-1.259, -10.902, 0.0], [-0.032, -2.328, 40.396]], "species": ["Sc", "Si", "Si", "Sc", "Sc", "Si", "Sc", "Sc", "Sc", "Si", "Si", "Si", "H", "H", "H", "H", "H", "H", "H", "H", "H", "H", "C", "C", "C", "C", "C", "C", "C", "C", "C", "C", "C", "C", "C", "C", "C", "C", "C", "C", "C", "C", "C", "C", "C", "C", "C", "C", "C", "C", "C", "C", "C", "C", "C", "C", "C", "C", "C", "C", "C", "C", "C", "C", "C", "C", "C", "C", "C", "C", "C", "C", "C", "C", "C", "C", "C", "C", "C", "C", "C", "C", "C", "C", "C", "C", "C", "C", "C", "C", "C", "C", "C", "C", "C", "C", "C", "C", "C", "C", "C", "C", "C", "C", "C", "C", "C", "C", "C", "C", "C", "C", "C", "C", "C", "C", "C", "C", "C", "C", "C", "C", "C", "C", "C", "C", "C", "C", "C", "C", "C", "C", "C", "C", "C", "C", "C", "C", "C", "C", "C", "C", "C", "C", "C", "C", "C", "C", "C", "C", "C", "C", "C", "C", "C", "C", "C", "C", "C", "C", "C", "C", "C", "C", "C", "C", "C", "C", "C", "C", "C", "C", "C", "C", "C", "C", "C", "C", "C", "C", "C", "C", "C", "C", "C", "C", "C", "C", "C", "C", "C", "C", "C", "C", "C", "C", "C", "C", "C", "C", "C", "C", "C", "C", "C", "C", "C", "C", "C", "C", "C", "C", "C", "C", "C", "C", "C", "C", "C", "C", "C", "C", "H", "H", "H", "H", "H", "H", "H", "H", "H", "H", "Si", "Si", "Si", "Sc", "Sc", "Sc", "Si", "Sc", "Sc", "Si", "Si", "Sc", "Sc", "Sc", "Sc", "Si", "Si", "Si", "Si", "Si", "Si", "Sc", "Sc", "Sc", "Sc", "Sc", "Sc", "Si", "Si", "Si", "Si", "Si", "Si", "Sc", "Sc", "Sc"], "cartesian_positions_angstrom": [[-3.648, -3.501, -16.539], [-1.2, -2.411, -16.536], [-4.977, -6.044, -16.535], [-2.391, -7.134, -16.532], [-6.167, -10.767, -16.532], [-3.716, -9.68, -16.528], [-1.11, -4.428, -14.68], [-4.893, -8.066, -14.679], [-2.365, -0.798, -14.671], [-4.937, -1.946, -14.63], [-3.685, -5.58, -14.623], [-2.429, -9.21, -14.608], [-3.783, -2.166, -11.595], [-1.247, -6.528, -11.601], [-0.012, -0.01, -11.601], [-3.768, -6.558, -11.595], [-2.497, -8.729, -11.599], [-5.008, -4.349, -11.595], [-5.038, -8.715, -11.608], [-1.257, -2.182, -11.599], [-3.772, -10.897, -11.603], [-2.505, -4.364, -11.602], [-3.774, -2.182, -10.493], [-1.258, -10.903, -10.499], [-3.772, -6.551, -10.494], [-1.253, -6.542, -10.495], [-2.512, -8.728, -10.498], [-1.254, -2.181, -10.498], [-5.031, -4.362, -10.492], [-2.513, -4.36, -10.498], [-5.033, -8.724, -10.5], [-3.771, -10.904, -10.498], [-3.772, -3.637, -10.015], [-2.512, -1.456, -10.015], [-5.026, -5.819, -10.015], [-2.517, -5.816, -10.017], [-5.033, -1.452, -10.017], [-3.771, -8.003, -10.016], [-1.256, -7.999, -10.018], [-1.255, -3.633, -10.015], [-5.033, -10.179, -10.015], [-2.512, -10.179, -10.01], [-3.776, -3.636, -8.47], [-2.515, -1.459, -8.467], [-5.033, -5.816, -8.468], [-5.035, -1.452, -8.47], [-1.252, -7.996, -8.469], [-3.779, -7.999, -8.47], [-2.517, -5.82, -8.471], [-1.255, -3.64, -8.471], [-5.037, -10.173, -8.47], [-2.512, -10.18, -8.466], [-5.031, -7.268, -7.95], [-1.26, -5.092, -7.953], [-2.518, -7.274, -7.956], [-3.772, -9.455, -7.955], [-5.034, -2.908, -7.956], [-3.772, -5.088, -7.959], [-1.258, -0.729, -7.951], [-3.775, -0.726, -7.955], [-1.259, -9.45, -7.955], [-2.514, -2.915, -7.953], [-5.032, -7.271, -6.412], [-2.515, -7.267, -6.416], [-3.776, -9.449, -6.414], [-1.258, -5.087, -6.414], [-3.774, -0.729, -6.415], [-3.774, -5.083, -6.42], [-5.034, -2.904, -6.415], [-1.253, -9.452, -6.417], [-1.255, -0.728, -6.411], [-2.515, -2.912, -6.413], [-5.033, -8.723, -5.902], [-3.773, -6.536, -5.907], [-2.513, -8.723, -5.908], [-1.256, -6.541, -5.902], [-2.516, -4.365, -5.901], [-1.254, -10.905, -5.902], [-1.258, -2.181, -5.904], [-3.774, -10.904, -5.904], [-5.033, -4.359, -5.905], [-3.772, -2.183, -5.902], [-5.036, -8.72, -4.36], [-1.258, -2.176, -4.36], [-2.516, -8.722, -4.365], [-3.777, -6.538, -4.364], [-2.515, -4.364, -4.359], [-1.257, -6.538, -4.356], [-3.779, -2.182, -4.36], [-6.295, -10.903, -4.359], [-3.777, -10.901, -4.36], [-5.039, -4.361, -4.362], [-5.032, -1.452, -3.849], [-2.521, -1.454, -3.849], [-5.038, -10.174, -3.851], [-1.26, -7.995, -3.848], [-2.515, -10.174, -3.851], [-3.774, -7.992, -3.853], [-5.031, -5.812, -3.846], [-2.52, -5.814, -3.85], [-3.775, -3.638, -3.852], [-1.261, -3.632, -3.851], [-5.036, -1.454, -2.313], [-2.518, -1.454, -2.313], [-5.036, -10.175, -2.313], [-1.259, -7.995, -2.313], [-2.518, -10.175, -2.313], [-3.777, -7.995, -2.313], [-5.036, -5.814, -2.313], [-2.518, -5.814, -2.313], [-3.777, -3.634, -2.313], [-1.259, -3.634, -2.313], [-3.777, -0.727, -1.799], [-1.259, -0.727, -1.799], [-3.777, -9.448, -1.799], [-5.036, -7.268, -1.799], [-1.259, -9.448, -1.799], [-2.518, -7.268, -1.799], [-3.777, -5.088, -1.799], [-1.259, -5.088, -1.799], [-2.518, -2.907, -1.799], [-5.036, -2.907, -1.799], [-3.777, -0.727, -0.257], [-1.259, -0.727, -0.257], [-3.777, -9.448, -0.257], [-5.036, -7.268, -0.257], [-1.259, -9.448, -0.257], [-2.518, -7.268, -0.257], [-3.777, -5.088, -0.257], [-1.259, -5.088, -0.257], [-2.518, -2.907, -0.257], [-5.036, -2.907, -0.257], [-2.518, 0.0, 0.257], [0.0, 0.0, 0.257], [-2.518, -8.722, 0.257], [-3.777, -6.541, 0.257], [-5.036, -8.722, 0.257], [-1.259, -6.541, 0.257], [-2.518, -4.361, 0.257], [-5.036, -4.361, 0.257], [-1.259, -2.18, 0.257], [-3.777, -2.18, 0.257], [-2.518, 0.0, 1.799], [0.0, 0.0, 1.799], [-2.518, -8.722, 1.799], [-3.777, -6.541, 1.799], [-5.036, -8.722, 1.799], [-1.259, -6.541, 1.799], [-2.518, -4.361, 1.799], [-5.036, -4.361, 1.799], [-1.259, -2.18, 1.799], [-3.777, -2.18, 1.799], [-2.518, -10.175, 2.313], [-5.036, -10.175, 2.313], [-1.259, -7.995, 2.313], [-2.518, -5.814, 2.313], [-3.777, -7.995, 2.313], [-5.036, -5.814, 2.313], [-1.259, -3.634, 2.313], [-3.777, -3.634, 2.313], [-5.036, -1.454, 2.313], [-2.518, -1.454, 2.313], [-2.518, -10.175, 3.849], [-5.036, -10.175, 3.849], [-1.259, -7.995, 3.85], [-2.518, -5.814, 3.85], [-3.777, -7.996, 3.85], [-5.035, -5.814, 3.85], [-1.258, -3.634, 3.85], [-3.778, -3.635, 3.85], [-5.035, -1.456, 3.853], [-2.518, -1.454, 3.85], [-1.259, -0.726, 4.362], [-3.776, -5.088, 4.364], [-5.035, -2.91, 4.367], [-1.259, -5.088, 4.366], [-2.518, -7.268, 4.363], [-2.518, -2.908, 4.364], [-3.776, -9.451, 4.361], [-5.036, -7.268, 4.362], [-3.777, -0.726, 4.365], [-1.259, -9.45, 4.36], [-2.514, -2.908, 5.91], [-1.255, -0.724, 5.908], [-5.033, -2.905, 5.912], [-1.256, -5.085, 5.91], [-3.774, -5.087, 5.909], [-2.513, -7.271, 5.909], [-3.774, -0.726, 5.911], [-3.774, -9.45, 5.907], [-1.255, -9.445, 5.904], [-5.034, -7.269, 5.907], [-1.255, -6.539, 6.424], [-5.032, -4.36, 6.425], [-2.514, -8.726, 6.425], [-3.774, -6.542, 6.418], [-5.032, -8.722, 6.422], [-2.516, -4.361, 6.424], [-3.773, -2.18, 6.425], [-1.256, -2.178, 6.422], [-2.514, -0.001, 6.426], [-1.256, -10.898, 6.422], [-1.256, -2.183, 7.965], [-2.514, -8.718, 7.969], [-5.032, -8.72, 7.965], [-3.775, -6.539, 7.961], [-5.033, -4.36, 7.969], [-3.776, -10.902, 7.97], [-2.516, -4.362, 7.966], [-1.254, -6.54, 7.969], [-3.775, -2.182, 7.97], [-6.29, -10.901, 7.968], [-3.774, -3.637, 8.457], [-2.516, -5.816, 8.449], [-3.775, -7.992, 8.45], [-2.514, -1.455, 8.451], [-2.515, -10.174, 8.448], [-5.035, -1.454, 8.449], [-5.032, -5.814, 8.453], [-1.257, -3.636, 8.455], [-1.254, -7.994, 8.455], [-5.032, -10.172, 8.454], [-3.786, -7.995, 9.551], [-2.518, -1.45, 9.553], [-2.506, -5.818, 9.553], [-1.251, -3.636, 9.557], [-5.036, -5.816, 9.556], [-2.516, -10.181, 9.554], [-3.776, -3.641, 9.563], [-5.034, -1.45, 9.555], [-1.259, -7.996, 9.558], [-5.022, -10.17, 9.556], [-2.372, -1.05, 12.539], [-1.115, -4.68, 12.554], [-4.892, -8.315, 12.559], [-2.43, -9.467, 12.608], [-4.944, -2.199, 12.612], [-3.687, -5.834, 12.618], [-1.084, -0.584, 14.46], [-4.926, -10.399, 14.466], [-2.409, -3.129, 14.467], [-4.858, -4.219, 14.468], [-3.597, -7.853, 14.469], [-1.149, -6.764, 14.472], [-4.931, -2.192, 16.362], [-2.412, -9.464, 16.364], [-3.672, -5.828, 16.366], [-2.494, -1.105, 16.364], [-5.01, -8.375, 16.367], [-1.235, -4.738, 16.367], [-1.072, -0.584, 18.229], [-3.589, -7.854, 18.23], [-4.85, -4.216, 18.229], [-4.93, -10.401, 18.234], [-1.153, -6.766, 18.234], [-2.414, -3.13, 18.233], [-4.933, -2.192, 20.097], [-2.414, -9.464, 20.097], [-3.674, -5.828, 20.096], [-2.497, -1.106, 20.103], [-5.014, -8.376, 20.102], [-1.239, -4.739, 20.101], [-1.077, -0.586, 21.968], [-3.594, -7.855, 21.963], [-4.854, -4.218, 21.964], [-4.933, -10.401, 21.971], [-1.156, -6.765, 21.965], [-2.416, -3.13, 21.967]]}, "structure_relaxed_in_r2scan": {"lattice_angstrom": [[-5.035, 0.0, 0.0], [-1.259, -10.902, 0.0], [-0.066, -2.342, 40.422]], "species": ["Sc", "Si", "Si", "Sc", "Sc", "Si", "Sc", "Sc", "Sc", "Si", "Si", "Si", "H", "H", "H", "H", "H", "H", "H", "H", "H", "H", "C", "C", "C", "C", "C", "C", "C", "C", "C", "C", "C", "C", "C", "C", "C", "C", "C", "C", "C", "C", "C", "C", "C", "C", "C", "C", "C", "C", "C", "C", "C", "C", "C", "C", "C", "C", "C", "C", "C", "C", "C", "C", "C", "C", "C", "C", "C", "C", "C", "C", "C", "C", "C", "C", "C", "C", "C", "C", "C", "C", "C", "C", "C", "C", "C", "C", "C", "C", "C", "C", "C", "C", "C", "C", "C", "C", "C", "C", "C", "C", "C", "C", "C", "C", "C", "C", "C", "C", "C", "C", "C", "C", "C", "C", "C", "C", "C", "C", "C", "C", "C", "C", "C", "C", "C", "C", "C", "C", "C", "C", "C", "C", "C", "C", "C", "C", "C", "C", "C", "C", "C", "C", "C", "C", "C", "C", "C", "C", "C", "C", "C", "C", "C", "C", "C", "C", "C", "C", "C", "C", "C", "C", "C", "C", "C", "C", "C", "C", "C", "C", "C", "C", "C", "C", "C", "C", "C", "C", "C", "C", "C", "C", "C", "C", "C", "C", "C", "C", "C", "C", "C", "C", "C", "C", "C", "C", "C", "C", "C", "C", "C", "C", "C", "C", "C", "C", "C", "C", "C", "C", "C", "C", "C", "C", "C", "C", "C", "C", "C", "C", "H", "H", "H", "H", "H", "H", "H", "H", "H", "H", "Si", "Si", "Si", "Sc", "Sc", "Sc", "Si", "Sc", "Sc", "Si", "Si", "Sc", "Sc", "Sc", "Sc", "Si", "Si", "Si", "Si", "Si", "Si", "Sc", "Sc", "Sc", "Sc", "Sc", "Sc", "Si", "Si", "Si", "Si", "Si", "Si", "Sc", "Sc", "Sc"], "cartesian_positions_angstrom": [[-3.662, -3.505, -16.549], [-1.197, -2.413, -16.529], [-4.973, -6.047, -16.53], [-2.403, -7.139, -16.549], [-6.179, -10.773, -16.549], [-3.714, -9.681, -16.53], [-1.117, -4.427, -14.687], [-4.893, -8.061, -14.686], [-2.375, -0.792, -14.686], [-4.939, -1.953, -14.621], [-3.681, -5.587, -14.621], [-2.421, -9.221, -14.622], [-3.786, -2.193, -11.621], [-1.271, -6.548, -11.62], [-0.005, -0.001, -11.62], [-3.779, -6.534, -11.616], [-2.529, -8.718, -11.618], [-5.041, -4.363, -11.624], [-5.035, -8.728, -11.623], [-1.261, -2.178, -11.618], [-3.775, -10.903, -11.616], [-2.53, -4.37, -11.621], [-3.781, -2.182, -10.518], [-1.262, -10.903, -10.517], [-3.782, -6.543, -10.513], [-1.262, -6.54, -10.516], [-2.518, -8.718, -10.516], [-1.265, -2.178, -10.514], [-5.043, -4.358, -10.52], [-2.522, -4.364, -10.515], [-5.04, -8.722, -10.516], [-3.781, -10.903, -10.509], [-3.781, -3.635, -10.03], [-2.524, -1.455, -10.028], [-5.039, -5.812, -10.028], [-2.523, -5.817, -10.029], [-5.039, -1.454, -10.027], [-3.781, -7.996, -10.028], [-1.26, -7.993, -10.028], [-1.266, -3.632, -10.029], [-5.041, -10.176, -10.027], [-2.52, -10.174, -10.029], [-3.78, -3.638, -8.48], [-2.522, -1.456, -8.477], [-5.038, -5.817, -8.477], [-5.04, -1.456, -8.477], [-1.262, -7.999, -8.477], [-3.78, -7.998, -8.478], [-2.523, -5.815, -8.477], [-1.265, -3.634, -8.478], [-5.038, -10.176, -8.475], [-2.523, -10.178, -8.478], [-5.039, -7.271, -7.967], [-1.262, -5.088, -7.969], [-2.521, -7.27, -7.968], [-3.779, -9.449, -7.963], [-5.038, -2.91, -7.971], [-3.78, -5.089, -7.966], [-1.263, -0.731, -7.969], [-3.781, -0.73, -7.968], [-1.263, -9.452, -7.964], [-2.524, -2.909, -7.968], [-5.036, -7.266, -6.426], [-2.519, -7.272, -6.425], [-3.782, -9.451, -6.423], [-1.26, -5.09, -6.426], [-3.782, -0.725, -6.425], [-3.778, -5.09, -6.425], [-5.036, -2.909, -6.43], [-1.26, -9.448, -6.424], [-1.258, -0.728, -6.427], [-2.52, -2.906, -6.426], [-5.039, -8.719, -5.911], [-3.776, -6.542, -5.912], [-2.521, -8.727, -5.911], [-1.261, -6.544, -5.913], [-2.519, -4.36, -5.913], [-1.262, -10.899, -5.91], [-1.259, -2.183, -5.91], [-3.777, -10.906, -5.912], [-5.036, -4.361, -5.912], [-3.78, -2.18, -5.915], [-5.04, -8.721, -4.369], [-1.262, -2.179, -4.367], [-2.522, -8.716, -4.368], [-3.781, -6.545, -4.369], [-2.521, -4.362, -4.37], [-1.266, -6.541, -4.371], [-3.778, -2.178, -4.37], [-6.297, -10.903, -4.368], [-3.779, -10.898, -4.37], [-5.038, -4.357, -4.368], [-5.039, -1.454, -3.854], [-2.518, -1.449, -3.854], [-5.038, -10.174, -3.855], [-1.26, -7.994, -3.854], [-2.519, -10.172, -3.855], [-3.782, -7.997, -3.851], [-5.04, -5.814, -3.858], [-2.523, -5.815, -3.855], [-3.777, -3.632, -3.853], [-1.264, -3.632, -3.855], [-5.036, -1.454, -2.313], [-2.518, -1.454, -2.313], [-5.036, -10.175, -2.313], [-1.259, -7.995, -2.313], [-2.518, -10.175, -2.313], [-3.777, -7.995, -2.313], [-5.036, -5.814, -2.313], [-2.518, -5.814, -2.313], [-3.777, -3.634, -2.313], [-1.259, -3.634, -2.313], [-3.777, -0.727, -1.799], [-1.259, -0.727, -1.799], [-3.777, -9.448, -1.799], [-5.036, -7.268, -1.799], [-1.259, -9.448, -1.799], [-2.518, -7.268, -1.799], [-3.777, -5.088, -1.799], [-1.259, -5.088, -1.799], [-2.518, -2.907, -1.799], [-5.036, -2.907, -1.799], [-3.777, -0.727, -0.257], [-1.259, -0.727, -0.257], [-3.777, -9.448, -0.257], [-5.036, -7.268, -0.257], [-1.259, -9.448, -0.257], [-2.518, -7.268, -0.257], [-3.777, -5.088, -0.257], [-1.259, -5.088, -0.257], [-2.518, -2.907, -0.257], [-5.036, -2.907, -0.257], [-2.518, 0.0, 0.257], [0.0, 0.0, 0.257], [-2.518, -8.722, 0.257], [-3.777, -6.541, 0.257], [-5.036, -8.722, 0.257], [-1.259, -6.541, 0.257], [-2.518, -4.361, 0.257], [-5.036, -4.361, 0.257], [-1.259, -2.18, 0.257], [-3.777, -2.18, 0.257], [-2.518, 0.0, 1.799], [0.0, 0.0, 1.799], [-2.518, -8.722, 1.799], [-3.777, -6.541, 1.799], [-5.036, -8.722, 1.799], [-1.259, -6.541, 1.799], [-2.518, -4.361, 1.799], [-5.036, -4.361, 1.799], [-1.259, -2.18, 1.799], [-3.777, -2.18, 1.799], [-2.518, -10.175, 2.313], [-5.036, -10.175, 2.313], [-1.259, -7.995, 2.313], [-2.518, -5.814, 2.313], [-3.777, -7.995, 2.313], [-5.036, -5.814, 2.313], [-1.259, -3.634, 2.313], [-3.777, -3.634, 2.313], [-5.036, -1.454, 2.313], [-2.518, -1.454, 2.313], [-2.516, -10.177, 3.854], [-5.037, -10.177, 3.854], [-1.258, -7.992, 3.854], [-2.517, -5.813, 3.855], [-3.777, -7.992, 3.854], [-5.036, -5.813, 3.854], [-1.258, -3.633, 3.854], [-3.776, -3.634, 3.854], [-5.035, -1.455, 3.852], [-2.517, -1.457, 3.853], [-1.259, -0.729, 4.367], [-3.776, -5.087, 4.365], [-5.034, -2.907, 4.368], [-1.259, -5.087, 4.369], [-2.518, -7.267, 4.369], [-2.518, -2.909, 4.368], [-3.776, -9.448, 4.365], [-5.035, -7.266, 4.369], [-3.775, -0.73, 4.365], [-1.259, -9.446, 4.368], [-2.519, -2.906, 5.911], [-1.262, -0.727, 5.91], [-5.036, -2.907, 5.911], [-1.259, -5.093, 5.912], [-3.776, -5.088, 5.909], [-2.52, -7.269, 5.913], [-3.778, -0.724, 5.908], [-3.779, -9.447, 5.909], [-1.261, -9.45, 5.912], [-5.034, -7.268, 5.913], [-1.26, -6.545, 6.425], [-5.036, -4.361, 6.421], [-2.52, -8.723, 6.422], [-3.776, -6.54, 6.426], [-5.038, -8.722, 6.421], [-2.517, -4.36, 6.42], [-3.778, -2.178, 6.42], [-1.259, -2.18, 6.422], [-2.52, 0.002, 6.421], [-1.261, -10.904, 6.423], [-1.261, -2.182, 7.971], [-2.523, -8.726, 7.971], [-5.04, -8.723, 7.969], [-3.78, -6.542, 7.976], [-5.038, -4.361, 7.971], [-3.78, -10.904, 7.97], [-2.518, -4.362, 7.972], [-1.264, -6.544, 7.975], [-3.777, -2.178, 7.97], [-6.298, -10.903, 7.974], [-3.777, -3.633, 8.454], [-2.522, -5.814, 8.46], [-3.781, -7.998, 8.457], [-2.518, -1.454, 8.46], [-2.522, -10.178, 8.458], [-5.037, -1.456, 8.458], [-5.039, -5.815, 8.46], [-1.262, -3.634, 8.46], [-1.265, -7.998, 8.459], [-5.038, -10.176, 8.459], [-3.785, -7.995, 9.56], [-2.512, -1.451, 9.561], [-2.515, -5.813, 9.567], [-1.265, -3.637, 9.562], [-5.047, -5.815, 9.564], [-2.529, -10.188, 9.566], [-3.774, -3.637, 9.56], [-5.043, -1.452, 9.566], [-1.262, -7.989, 9.564], [-5.032, -10.178, 9.562], [-2.361, -1.037, 12.543], [-1.102, -4.671, 12.542], [-4.879, -8.305, 12.543], [-2.407, -9.466, 12.606], [-4.925, -2.197, 12.606], [-3.666, -5.83, 12.606], [-1.068, -0.576, 14.45], [-4.896, -10.386, 14.47], [-2.379, -3.118, 14.469], [-4.844, -4.21, 14.45], [-3.585, -7.844, 14.449], [-1.12, -6.752, 14.469], [-4.938, -2.186, 16.356], [-2.42, -9.454, 16.356], [-3.679, -5.82, 16.356], [-2.502, -1.113, 16.358], [-5.019, -8.381, 16.358], [-1.243, -4.747, 16.358], [-1.072, -0.574, 18.233], [-3.589, -7.842, 18.232], [-4.848, -4.208, 18.232], [-4.919, -10.402, 18.225], [-1.142, -6.768, 18.225], [-2.401, -3.134, 18.225], [-4.961, -2.196, 20.116], [-2.444, -9.464, 20.116], [-3.703, -5.83, 20.116], [-2.514, -1.121, 20.108], [-5.032, -8.389, 20.108], [-1.256, -4.755, 20.108], [-1.085, -0.584, 21.984], [-3.603, -7.852, 21.983], [-4.862, -4.218, 21.983], [-4.943, -10.412, 21.985], [-1.167, -6.778, 21.985], [-2.426, -3.144, 21.985]]}}], "run_times": ["structure search with the learned potential PET-MAD (268 atoms): 2,630 s on 16 vCPUs (AMD EPYC).", "r²SCAN relaxation in our DFT code (268 atoms): 354 s on 16 vCPUs (AMD EPYC).", "r²SCAN single point in our DFT code (268 atoms): 1,067 s on 16 vCPUs (AMD EPYC)."]}